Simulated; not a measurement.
{"formula": "LaAgOS", "space_group": "P4/nmm", "property": "point defect", "of": {"defect": "Sr on Ag's site"}, "method": {"name": "r²SCAN supercell at one k-point, searched from several starting structures in PBEsol, corrected for its size, and set against HSE06's band edges", "program": "VASP 6.6.1, with our DFT code for the band edges and the permittivity, and pydefect 0.10.1 for the correction"}, "notes": ["Charges from +1 to −1 were calculated, in a supercell of 64 atoms whose images lie 11.5 Å apart. There, at one mean-value k-point, away from Γ, VASP relaxed ten defect structures with PBEsol, and then, with r²SCAN, the best at each charge that the defect held. A relaxation stops, often at its first step in the second functional, once it is predicted to gain under 4 meV more in the first or 8 meV in the second, and that gain is counted. One that runs out of steps may have up to 50 meV left. The size correction (after Kumagai and Oba) uses a static permittivity of 16 to 32 by axis.", "Only the nearest neighbours are listed, so longer bonds may be left out.", "The remaining notes are on the crystal's structure and ground state.", "r²SCAN puts Cu's and Ag's filled d levels too high, so such a compound's gap is typically 0.6 to 1.1 eV too narrow, and can close."], "caution": "Some of these results are doubtful; see the notes after them.", "values": {"stable_charges": null, "transition_levels": null, "formation_energy_with_fermi_level_at_valence_band_top_eV": null, "formation_energy_with_fermi_level_in_mid_gap_eV": null}, "structure": {"origin_choice": 2, "cell": {"a": 4.069, "c": 9.1}, "sites": [["Ag", "2a", 0.75, 0.25, 0], ["La", "2c", 0.25, 0.25, 0.3646], ["O", "2b", 0.75, 0.25, 0.5], ["S", "2c", 0.25, 0.25, 0.8081]], "relaxed_in": "r²SCAN", "starting_structure": "a measured one from the Crystallography Open Database"}, "ground_state": {"method": "r²SCAN", "program": "our DFT code", "energy_above_hull_meV_per_atom": 0, "magnetic_order": "none"}, "notes_on_the_results": {"notes": ["The band edges are HSE06's, by our DFT code, 2.4 eV apart. Aligned by the mean electrostatic potential, HSE06's valence-band top lies 0.46 eV below r²SCAN's, and its conduction-band bottom 0.14 eV above r²SCAN's, whose gap is 1.77 eV with the supercell's settings. Unless it is said below, a deep level stays put while those edges move, so its depth changes by that edge's shift.", "The defect's levels aren't settled, since at a charge of +1 the whole cell rearranged. Started from the same rearrangement, the perfect supercell falls by 0.31 eV in PBEsol, so at the search's rough settings the crystal itself isn't stable.", "The study goes on without counting those runs of the defect, so none of the numbers below is settled. Started from the distortion around one of the defect's states, the perfect supercell falls by 0.31 eV in PBEsol, and each state's energy may hold a gain of that kind. As the Fermi level rises through the gap, the defect's charge goes from +1 to 0. (+1/0) lies 2.27 eV above the valence-band top and 0.11 eV below the conduction-band bottom. At a charge of 0 the electron has a wide orbital made of the band's own states, so that electron's energy is counted from the conduction-band bottom, and moves with it from r²SCAN to HSE06.", "At a charge of +1, it has 4 S at 2.76 Å and 4 Ag at 3.05 Å, where Ag had 4 S at 2.68 Å and 4 Ag at 2.88 Å. At a charge of 0, with one unpaired electron and 56% of the atoms' spin on two Ag and two S, it has 4 S at 2.82 Å and 6 Ag at 2.98 to 3.37 Å, where Ag had 4 S at 2.68 Å and 4 Ag at 2.88 Å, and 8 Ag atoms have moved 1.1 to 1.4 Å off their sites.", "Formation energy, not settled: 2.44 eV with the Fermi level in mid-gap (1.25 eV at the valence-band top and 3.51 eV at the conduction-band bottom), under the conditions of growth that favour the defect most, with chemical potentials, counted from the elements at 0 K, of −4.42 eV for Sr and 0.00 eV for Ag, in equilibrium with elemental Ag, solid La₂O₂S from the Materials Project and solid SrS from the Materials Project.", "At a charge of +1 at least one starting structure didn't settle, or rearranged the whole cell, and is left out. Not every starting structure settled in the search for a distortion that traps an electron at a charge of +1, so a lower state at a charge of 0 may have been missed. At a charge of −1 the extra electrons spread widely from each of the search's usual starting structures that settled in PBEsol, whose conduction band lies too low. So three distorted starting structures were relaxed again at a k-point where that band lies 0.33 eV higher. None gave a settled structure with those electrons localised in the gap. A DX centre isn't ruled out.", "These further numbers aren't settled. Another state at a charge of +1 isn't counted, since the whole cell rearranged. If it is counted, then by r²SCAN's own states, at +1, 0 and −1, the charge is +1 throughout the gap. A rearranged cell's energy may include the 0.31 eV that the perfect supercell gains too. The formation energy in mid-gap is then 2.03 eV, under the conditions of growth that favour the defect most. At a charge of 0 the search for a trapped electron found one that is bound by 0.31 eV, but without the electron that structure relaxes in PBEsol to 0.38 eV below the counted one at +1. The distortion that traps the electron costs 0.58 eV, so that its light would peak at 1.48 eV."], "on_the_method": {"known_error": "Twenty donors' levels were 0.15 eV from measured ones on average, but the seven deeper than 0.1 eV were 0.4 off and the worst 1.4; formation energies were 0.5 eV off for Schottky and Frenkel pairs, nearly all in halides, and a like calculation of neutral oxygen vacancies was 0.8 eV off."}}, "run_times": {"this_property": ["Our DFT code, r²SCAN single point (8 atoms, 64 k-points): 6 s on 4 vCPUs (AMD EPYC).", "Our DFT code, HSE06 single point (8 atoms, 64 k-points): 19 s on 16 vCPUs (AMD EPYC).", "Our DFT code, r²SCAN single point with band energies (8 atoms, 128 k-points, bands at 4 k-points): 9 s on 4 vCPUs (AMD EPYC).", "Our DFT code, r²SCAN DFPT Γ-point phonons, permittivity and Born charges with their ground state (8 atoms, 100 k-points, further k-points of its own for the field's response): 22 s on 16 vCPUs (AMD EPYC).", "pydefect, finite-size charge corrections, 16 runs: 2 to 3 s each on 4 vCPUs, summing to 34 s.", "Its runs, timed or not, include those on the perfect crystal, and any on an element, but not those behind its hull of competing phases."]}}